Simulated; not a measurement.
{"step": "SiH3CH3* → CH3* + SiH3*", "face": "HfSi(210)", "about": "Part of a network of reactions for the thermal atomic layer deposition of HfSi on itself. The slab was cut from the crystal at rev-vdW-DF2's lattice (a = 6.878, b = 3.778, c = 5.234 Å), and is 6.0 Å thick, with its lowest 42% of atoms held and Si outermost. In rev-vdW-DF2 it had the lowest surface energy of 39 endings of 9 low-index faces that aren't polar, each in its smallest cell, at chemical potentials midway between those of the film's equilibria with its two neighbouring solids. In rev-vdW-DF2's tests of this slab with Cl, CO and an adatom, a finer k-mesh than the energies' moved an energy of adsorption by up to 0.004 eV (0.2%), a wider cell (where the site was the same) by 0.009 eV (0.5%), and more held layers by 0.07 eV (4.1%), where the percentages are of those energies' mean size.", "method": "Plane-wave PAW DFT in our DFT code. rev-vdW-DF2 made the structures and vibrations, from starts that learned potentials proposed, and r²SCAN+rVV10, optB88-vdW and RPBE are single points on those structures. optB88-vdW is close kin to rev-vdW-DF2, so their agreement shows little, and RPBE has no dispersion, so it binds large fragments too weakly. A star marks what is adsorbed. Each fragment is alone in its cell on a clean face, where a film that grows is crowded and rough. Energies are electronic, with no zero-point energy unless they say so. The slab is Hf24Si24, with its lowest 20 atoms held, in a cell of 1.07 nm² by 22.5 Å, with a dipole correction. Its k-mesh is 2×2 shifted for structures and 3×3 for energies, which are extrapolated from a Gaussian smearing of 0.2 eV. Each energy had a search for lower electronic states. rev-vdW-DF2's also tested for a magnet, and the other methods have spin only where it found one. Wavenumbers are with the slab held still, so by the reduced mass the stretch of a bond to one of its atoms is too low, by up to about half where that atom is much the lighter. Reactants and products are each at their lowest found, and apart, from runs that aren't among those timed here. For a metal complex that any cycle doses, a whole silane, H2, O2, O3 and N2O, that is only among the forms in which it lands from the gas. Free molecules and solids were relaxed in rev-vdW-DF2 too, in cells and meshes of their own, and each method has one cutoff for them and the slab. Atoms count as bonded within 1.22 times the sum of their covalent radii plus 0.1 Å, and hollows of different stacking aren't told apart.", "search": "The learned potential PET-MAD began 18 scans and 40 guesses with the bonds half made, and refined the lowest, which it also tried at 24 other places. Another learned potential climbed from 32 copies of the lowest tops. DFT tried 4 of the lowest paths, and a lower one may exist. Moves between sites and conformers are taken to be faster than the step. One calculator jumped between all these structures, which is the likely cause of any warning on its trajectory's energy.", "known_errors": ["Against 15 barriers of small molecules on Ru, Rh, Ir and NiAl, derived from measurements (three are those of functionals that match molecular beams, one of them RPBE), the mean absolute error was 0.41 eV (46% of the mean size) in rev-vdW-DF2, 0.50 (55%) in r²SCAN+rVV10, 0.35 (39%) in optB88-vdW and 0.16 (18%) in RPBE. On average rev-vdW-DF2 put the 7 from the gas 0.56 eV (77%) too low, the 5 splittings on the surface 0.29 eV (31%) too low and the 3 recombinations 0.28 eV (22%) too high. In rev-vdW-DF2, 29 differences between them of over 0.2 eV (0.87 on average) were 58% off, and 86% had the right sign. So rev-vdW-DF2 missed our pass mark (0.2 eV and 25%, with differences under 50% off and 85% right in sign). RPBE met it. Trends between faces are barely tested. No measured case had a halogen, a precursor or a large ligand, or was on Mo or a silicide.", "A random 162 steps were searched again on PET-MAD alone, about three times as hard and from another seed. In rev-vdW-DF2 its top was over 0.1 eV lower (about 14% of a typical barrier) in 24, and that much higher in 11. Only 10 of the lower ones were converged saddles that lead to the products, and those were at most 0.5 eV lower.", "As a test of the program alone, VASP made r²SCAN+rVV10 single points on the same structures for 1099 steps of smaller fragments without spin. Its barriers differed from our DFT code's by a mean 0.004 eV (0.6% of their mean size), and by at most 0.03."], "outcome": "The top is a saddle that was converged on DFT's forces, with a negative curvature along its mode. DFT relaxations from its two sides gave the structures before and after it. Those could stop at 0.05 eV/Å, so either may be a shelf and no true minimum.", "top_above_the_reactants_eV": {"rev-vdW-DF2": 1.12, "r²SCAN+rVV10": 1.16, "optB88-vdW": 1.18, "RPBE": 1.29, "range": "0.17 eV, 14% of their mean size (0.06 eV without RPBE)"}, "top_above_the_free_molecule_eV": {"rev-vdW-DF2": -0.14, "r²SCAN+rVV10": -0.19, "optB88-vdW": -0.02, "RPBE": 0.8, "range": "0.99 eV, 344% of their mean size (0.17 eV without RPBE)", "signs": "differ, but only by RPBE's"}, "reaction_energy_eV": {"rev-vdW-DF2": 0.5, "r²SCAN+rVV10": 0.51, "optB88-vdW": 0.6, "RPBE": 0.77, "range": "0.27 eV, 45% of their mean size (0.10 eV without RPBE)", "signs": "agree"}, "rates": {"about": "By transition-state theory, at kT/h over the highest in free energy of the top and the two sides, with no tunnelling, diffusion or count of equivalent paths. Where two fragments meet, a constant is per site, and is to be multiplied by both coverages. The adsorbate's atoms vibrate harmonically on a rigid slab, with imaginary modes and those under 50 cm⁻¹ raised to that, which understates the entropy of what is loosely bound.", "°C": [200, 300, 400], "forward": {"rev-vdW-DF2_zero_point_change_to_the_top_eV": -0.06, "rev-vdW-DF2_prefactor_over_the_top_at_300_°C_per_s": "2.0e+12", "log10_rate_constant_per_s": {"rev-vdW-DF2": [1.0, 3.0, 4.4], "r²SCAN+rVV10": [0.5, 2.6, 4.1], "optB88-vdW": [0.3, 2.4, 3.9], "RPBE": [-0.9, 1.5, 3.1], "range": [1.9, 1.5, 1.3], "range_without_RPBE": [0.7, 0.6, 0.5]}}, "backward": {"rev-vdW-DF2_zero_point_change_to_the_top_eV": 0.0, "rev-vdW-DF2_prefactor_over_the_top_at_300_°C_per_s": "1.1e+13", "log10_rate_constant_per_s": {"rev-vdW-DF2": [6.5, 7.7, 8.5], "r²SCAN+rVV10": [6.1, 7.3, 8.2], "optB88-vdW": [6.8, 7.9, 8.7], "RPBE": [7.5, 8.5, 9.2], "range": [1.4, 1.2, 1.0], "range_without_RPBE": [0.7, 0.6, 0.5]}}, "from_the_gas": {"about": "Of an ideal gas that is trapped at every collision, and then either leaves or takes this step, on 15 sites a nm².", "collisions_per_site_and_s_at_10_Pa": [12000.0, 11000.0, 10000.0], "log10_chance_per_collision": {"rev-vdW-DF2": [-2.7, -2.9, -3.1], "r²SCAN+rVV10": [-2.2, -2.5, -2.7], "optB88-vdW": [-4.0, -4.0, -4.0], "RPBE": [-12.8, -11.3, -10.2], "range": [10.6, 8.8, 7.5], "range_without_RPBE": [1.8, 1.5, 1.3]}}}, "in_rev-vdW-DF2": {"apart": {"SiH3CH3*": "Si to 2 Hf; H to 1 Hf (×2)", "CH3*": "C to 2 Hf and 1 Si; H to 1 Hf (×2)", "SiH3*": "Si to 2 Hf and 1 Si; H to 1 Hf (×2)"}, "along_the_path": {"before": {"eV_against_the_top_on_the_structures_mesh": -1.12, "parting_C1–Si5_Å": 1.89, "bonded": "Si to 2 Hf; H to 1 Hf (×2)"}, "top": {"eV_against_the_top_on_the_structures_mesh": 0.0, "parting_C1–Si5_Å": 2.12, "bonded": "C to 1 Hf; H to 1 Hf (×3); Si to 3 Hf and 1 Si"}, "after": {"eV_against_the_top_on_the_structures_mesh": -0.36, "parting_C1–Si5_Å": 3.45, "bonded": "C to 1 Hf; Si to 2 Hf and 1 Si; H to 1 Hf (×2)"}}, "at_the_top": {"bonds_to_the_slab_Å": {"C1–Hf(s)": [2.49], "H3–Hf(s)": [2.17], "Si5–Si(s)": [2.54], "Si5–Hf(s)": [2.77, 3.11, 3.11], "H6–Hf(s)": [2.08], "H8–Hf(s)": [1.93]}, "own_bonds_Å": {"C1–H2": 1.1, "C1–H3": 1.13, "C1–H4": 1.1, "C1–Si5": 2.12, "Si5–H6": 1.58, "Si5–H7": 1.5, "Si5–H8": 1.78}, "bader_charge_e": -0.67, "bader_charges_e": {"C1": -0.62, "H2": 0.04, "H3": -0.05, "H4": 0.04, "Si5": 1.79, "H6": -0.67, "H7": -0.6, "H8": -0.59}, "work_function_eV": {"clean": 4.4, "with_it": 4.28}, "d_band_centre_of_the_bonded_atoms_when_clean_eV": 1.4, "largest_move_of_a_slab_atom_Å": 0.18, "wavenumbers_cm-1": "144i 100 142 172 264 285 362 405 551 632 675 744 813 930 1163 1271 1322 1435 1595 1640 2064 2675 2958 3031", "structure_Å": "C1 0.00 0.00 2.11; H2 -0.88 -0.23 2.72; H3 0.39 -1.01 1.81; H4 0.80 0.38 2.77; Si5 -0.56 1.92 1.41; H6 0.84 2.65 1.26; H7 -0.82 2.12 2.87; H8 -1.69 3.29 1.42; Hf(s) 0.25 -0.54 -0.31; Si(s) -1.58 1.46 -0.87; Hf(s) 0.90 2.69 -0.82; Hf(s) -2.08 4.02 -0.32"}}, "run_times": ["a search for a fragment's poses with the learned potential PET-MAD (56 atoms): 193 s on 16 vCPUs (Intel Xeon).", "a search for a step's saddles with the learned potential PET-MAD (56 atoms): 548 s on 16 vCPUs (Intel Xeon).", "rev-vdW-DF2 search for a saddle and its ends in our DFT code, with the learned potential PET-MAD choosing the steps, 2 runs (56 atoms): 433 to 1,025 s each on 16 vCPUs (AMD EPYC, Intel Xeon).", "rev-vdW-DF2 relaxation of a slab in our DFT code (48 atoms): 69 s on 16 vCPUs (Intel Xeon).", "rev-vdW-DF2 single point on a slab in our DFT code, with a search for lower electronic states, 3 runs (48 to 56 atoms): 25 to 293 s each on 16 vCPUs (AMD EPYC, Intel Xeon).", "r²SCAN+rVV10 single point on a slab in our DFT code, with a search for lower electronic states, 2 runs (48 to 56 atoms): 90 to 119 s each on 16 vCPUs (AMD EPYC).", "optB88-vdW single point on a slab in our DFT code, with a search for lower electronic states, 2 runs (48 to 56 atoms): 50 to 75 s each on 16 vCPUs (AMD EPYC, Intel Xeon).", "RPBE single point on a slab in our DFT code, with a search for lower electronic states, 2 runs (48 to 56 atoms): 22 to 24 s each on 16 vCPUs (AMD EPYC).", "searches for saddles and their ends with a learned potential, and not DFT (56 atoms): 10 s on one shared H100.", "rev-vdW-DF2 force constants of an adsorbate by finite differences in our DFT code, 2 runs (56 atoms): 303 to 495 s each on 16 vCPUs (AMD EPYC, Intel Xeon)."]}